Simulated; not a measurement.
{"formula": "La5GaSe8", "space_group": "I-4", "property": "electric field gradients and quadrupole couplings", "method": {"name": "r²SCAN+rVV10", "program": "dft", "known_error": "In our tests on 74 crystals, 83 quadrupole couplings of various elements lay typically 10% from the measured ones, and within 25% four times in five, though small ones can be far off."}, "notes": ["The gradients are for atoms at rest. Vzz is the tensor's principal value of largest size. A coupling is the size of eQVzz/h, for the isotope's tabulated quadrupole moment Q (Stone, IAEA, INDC(NDS)-0833, 2021). A site's number counts its element's sites in the structure's order.", "The remaining notes are on the crystal's structure and ground state.", "The gap in r²SCAN+rVV10 is typically 20 to 30% too narrow, by our tests."], "structure": {"cell": {"a": 9.078, "c": 9.039}, "sites": [["La", "2a", 0, 0, 0], ["La", "8g", 0.1309, 0.2482, 0.6206], ["Ga", "2c", 0, 0.5, 0.25], ["Se", "8g", 0.0747, 0.1718, 0.2983], ["Se", "8g", 0.0754, 0.321, 0.9409]], "relaxed_in": "r²SCAN+rVV10", "starting_structure": "a calculated one from the Alexandria database"}, "values": {"sites": {"La1": {"Vzz_1e21_V_per_m2": 2.69, "asymmetry": 0.0, "isotope": "139La", "quadrupole_coupling_size_MHz": 13.4, "highest_NQR_line_MHz": 2.87}, "La2": {"Vzz_1e21_V_per_m2": 6.02, "asymmetry": 0.46, "isotope": "139La", "quadrupole_coupling_size_MHz": 30.0, "highest_NQR_line_MHz": 6.29}, "Ga": {"Vzz_1e21_V_per_m2": 2.48, "asymmetry": 0.0, "Vzz_axis": "along c", "isotope": "69Ga", "quadrupole_coupling_size_MHz": 10.3, "highest_NQR_line_MHz": 5.14}, "Se1": {"Vzz_1e21_V_per_m2": -4.33, "asymmetry": 0.57}, "Se2": {"Vzz_1e21_V_per_m2": -3.08, "asymmetry": 0.47}}}, "ground_state": {"method": "r²SCAN+rVV10", "program": "dft", "energy_above_hull_meV_per_atom": 37, "magnetic_order": "none"}, "notes_on_the_results": {"notes": ["By Löwdin's projections, Ga's p orbital along the axis of Vzz holds 0.33 electrons, and the two across it 0.39 each on average. These counts move charge from anions to cations, so they compare only between sites with like neighbours, and to about 0.03 electron. In our tests an imbalance of under 0.2 electron followed the gradient poorly."]}, "run_times": {"this_property": ["r²SCAN+rVV10 single point with electric field gradients (14 atoms, 96 k-points): 38 s on 4 vCPUs (AMD EPYC).", "r²SCAN+rVV10 single point (14 atoms, 96 k-points): 35 s on 4 vCPUs (AMD EPYC).", "Together these used 4.9 vCPU-minutes."]}}